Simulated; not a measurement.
{"formula": "CaGeO3", "space_group": "Pnma", "property": "point defect", "of": {"defect": "Ca vacancy"}, "method": {"name": "HSE06 supercell at one k-point, with the atoms held where r²SCAN left them after a search in PBEsol, and corrected for its size", "program": "VASP 6.6.1, with our DFT code for the band gap and the permittivities, and pydefect 0.10.1 for the correction", "known_error": "This sort of defect wasn't checked systematically, but donors' levels deeper than 0.1 eV were 0.3 eV from measured ones on average, and anion vacancies' 0.5 eV; it binds localised holes less deeply than our study in r²SCAN, by up to 2 eV in the widest gaps."}, "notes": ["Charges from +2 to −2 were calculated, in a supercell of 80 atoms whose images lie 10.5 Å apart. There, at one mean-value k-point, away from Γ, VASP relaxed 46 defect structures with PBEsol, and then, with r²SCAN, the best at each charge that the defect held. A relaxation stops, often at its first step in the second functional, once it is predicted to gain under 4 meV more in the first or 8 meV in the second, and that gain is counted. One that runs out of steps may have up to 50 meV left. The size correction (after Kumagai and Oba) uses a static permittivity of 17.1 to 19.0 by axis.", "At a charge of 0 or above, the vacancy's holes can bond the anions around it in many ways. So further starting structures brought those anions together, or moved one towards the empty site. The most promising new structures, if any, were also relaxed in r²SCAN, and count where it finds them clearly lower. A still lower one isn't ruled out.", "Only the nearest neighbours are listed, so longer bonds may be left out.", "The remaining notes are on the crystal's structure and ground state.", "A real form can lie above another if it is made at high pressure or temperature. DFT can also misrank two forms, as r²SCAN puts rutile above anatase, and hcp Co above bcc.", "The gap in r²SCAN is typically 20 to 30% too narrow, by our tests."], "caution": "Some of these results are doubtful; see the notes after them.", "structure": {"cell": {"a": 5.285, "b": 7.449, "c": 5.261}, "sites": [["Ca", "4c", 0.035, 0.25, 0.493], ["Ge", "4a", 0, 0, 0], ["O", "4c", 0.4882, 0.25, 0.5676], ["O", "8d", 0.2145, 0.5351, 0.7136]], "relaxed_in": "r²SCAN", "starting_structure": "a calculated one from the Materials Project"}, "values": {"host_band_gap_eV": 3.88, "stable_charges": [2, -2], "transition_levels": [{"charges": "+2/-2", "above_valence_band_eV": 1.1, "below_conduction_band_eV": 2.79}]}, "ground_state": {"method": "r²SCAN", "program": "our DFT code", "energy_above_hull_meV_per_atom": 65, "magnetic_order": "none"}, "notes_on_the_results": {"notes": ["VASP then ran HSE06 on five of the defect's structures and on the perfect cell, with the atoms held. Those are the states that were stable in r²SCAN or might become so, and the hybrid hasn't tested any other charge. The valence-band top is the perfect cell's highest level, moved by r²SCAN's step from its k-point to the true top, and the gap of 3.9 eV is HSE06's by our DFT code.", "As the Fermi level rises through the gap, the defect's charge goes from +2 to −2. (+2/−2) lies 1.10 eV above the valence-band top and 2.79 eV below the conduction-band bottom. It takes more than one electron at once (negative U), and there the charge +1 lies 0.51 eV higher, 0 lies 0.44 eV higher and −1 lies 0.14 eV higher.", "Counting from the valence-band top, the study from r²SCAN's energies, in the same gap, has (+2/−1) at 0.94 eV; (−1/−2) at 1.32 eV. That study's energy at a charge of −1 isn't plain r²SCAN's, whose self-interaction tends to spread a carrier. The trapped hole's energy is taken from its orbital, as calculated in the same structure without that carrier.", "At a charge of −2, its 8 nearest O (at first 2.32 to 2.60 Å away) move about 0.1 Å outwards. At a charge of +2, one O atom nearby moves 2.8 Å, into the empty site, and then has 2 O at 1.45 Å.", "At a charge of 0, HSE06 leaves a force of 1.0 eV/Å, net of any in the perfect cell, on an atom of a localised state that misses being stable by 0.44 eV, so that state might gain up to some tenths of an eV by relaxing. With self-interaction taken out, the study in r²SCAN traps a hole 1.32 eV from the valence-band top, at a charge of −1. Methods can differ by half an eV or more on such a carrier, even on one structure.", "HSE06 often makes so wide a gap too narrow, by a few tenths of an eV or, in the widest, by over 2 eV, so levels may lie further from one edge or both than is given, and one just inside the true gap may be missed.", "The remaining notes are on the crystal's structure and ground state.", "The crystal lies 65 meV per atom above another structure of this formula, one from the Materials Project in space group I4_1/a."]}, "run_times": {"this_property": ["Our DFT code, r²SCAN single point (20 atoms, 54 k-points): 9 s on 4 vCPUs (AMD EPYC).", "Our DFT code, HSE06 single point (20 atoms, 54 k-points): 46 s on 16 vCPUs (AMD EPYC).", "Our DFT code, r²SCAN single point with band energies (20 atoms, 96 k-points, bands at 4 k-points): 15 s on 4 vCPUs (AMD EPYC).", "Our DFT code, r²SCAN DFPT Γ-point phonons, permittivity and Born charges with their ground state (20 atoms, 72 k-points, further k-points of its own for the field's response): 61 s on 16 vCPUs (AMD EPYC).", "pydefect, finite-size charge corrections, 49 runs: 2 to 3 s each on 4 vCPUs, summing to 1.7 min.", "Its runs, timed or not, include those on the perfect crystal, and the semilocal search for the defect's structures."]}}